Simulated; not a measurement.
{"formula": "BaRhZn", "space_group": "P-6m2", "property": "plasma frequency and Fermi velocity", "method": {"name": "r²SCAN", "program": "The DFT code and BoltzTraP2 26.3.1", "known_error": "In our tests on 28 metals, its plasma frequencies missed the measured ones by 13% in the median and were mostly too high, most of all in the magnets Fe and FeSn, at 1.7 and 2.6 times the measured."}, "notes": ["BoltzTraP2 interpolated the bands from 216 irreducible k-points. The sums over the Fermi surface are at 300 K, without spin–orbit coupling. The plasma frequency is Drude's, unscreened. All electrons are taken to have one mean free path λ, which isn't calculated. Correlations that make electrons heavier are left out."], "caution": "The crystal's structure or ground state is in some doubt; see the notes after the results.", "structure": {"cell": {"a": 4.324, "c": 4.694}, "sites": [["Ba", "1a", 0, 0, 0], ["Rh", "1d", "1/3", "2/3", 0.5], ["Zn", "1f", "2/3", "1/3", 0.5]], "relaxed_in": "r²SCAN", "starting_structure": "a calculated one from the Alexandria database"}, "values": {"plasma_frequency_eV": 4.05, "rms_fermi_velocity_1e5_m_per_s": 6.77, "resistivity_times_mean_free_path_1e-16_ohm_m2": 20.4, "lowest_plasma_frequency_eV": 2.46, "highest_plasma_frequency_eV": 4.64, "resistivity_times_mean_free_path_along_best_axis_1e-16_ohm_m2": 15.6, "resistivity_times_mean_free_path_along_worst_axis_1e-16_ohm_m2": 53.1}, "ground_state": {"method": "r²SCAN", "program": "dft", "energy_above_hull_meV_per_atom": 73, "magnetic_order": "none"}, "notes_on_the_results": {"notes": ["The plasma frequency is 4.64 eV in the ab plane and 2.46 along c, with a root mean square of 4.05. On their own k-mesh, these sums have 0.35 states per eV and atom at the Fermi level.", "The resistivity times λ is 15.6 × 10⁻¹⁶ Ω m² in the ab plane and 53.1 along c, with a harmonic mean of 20.4.", "The remaining notes are on the crystal's structure and ground state.", "Another structure of this formula, one from Alexandria in space group P4/nmm, lies 38 meV per atom below the crystal."]}, "run_times": {"this_property": ["r²SCAN single point with band energies, 3 runs (3 atoms, 9×9×9 k-mesh): from 12 s (bands at 96 k-points) to 21 s (bands at 320 k-points) on 4 vCPUs (Intel Xeon), summing to 47 s.", "BoltzTraP2, band interpolation and Boltzmann transport, 2 runs (3 atoms, 2 bands): 4 s (96 irreducible k-points) and 4 s (216 irreducible k-points) on 4 vCPUs (AMD EPYC).", "Together these used 3.7 vCPU-minutes."]}}